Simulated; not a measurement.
{"formula": "CePt2GeSi", "space_group": "P4/nmm", "property": "Bader charges", "method": {"name": "r²SCAN, with Bader's analysis of the density", "program": "our DFT code", "known_error": "In our tests on over 100 crystals, our DFT code's and VASP's mean charges of an element differed by 0.01 e in the median, and by about 0.3 e at most, in perchlorates, where our DFT code's match a calculation with all the electrons."}, "notes": ["Sites are numbered by element in the order of the structure's list, and are given only where an element's atoms differ by 0.05 e or more.", "A Bader charge is not an oxidation state: in a salt it's usually smaller, and in an alloy it also counts how the atoms share the space.", "Our own script averages the atoms' charges, and gives any maximum of the density on a bond between two like atoms of a non-metal or metalloid to those atoms.", "Electrons between the atoms, as in an electride, count as an atom's unless the density has a maximum there.", "The values leave out spin–orbit coupling.", "The remaining notes are on the crystal's structure and ground state.", "r²SCAN leaves the 4f electron of trivalent Ce at the Fermi level, which can make an insulator a metal. A partly filled 4f shell has several states in r²SCAN, and a calculation can end in one that is up to 0.1 eV per atom above the lowest.", "r²SCAN can give a metal moments that are too large, or that the real one lacks, and can choose the wrong order."], "values": {"mean_charges_e": {"Ce": 1.64, "Pt": -1.39, "Ge": 0.25, "Si": 0.88}, "charges_of_unlike_sites_e": {"Pt1": -1.29, "Pt2": -1.48}, "mean_basin_volumes_Å3": {"Ce": 19.6, "Pt": 22.8, "Ge": 15.1, "Si": 12.0}}, "structure": {"origin_choice": 2, "cell": {"a": 4.332, "c": 9.834}, "sites": [["Ce", "2c", 0.25, 0.25, 0.2532], ["Pt", "2a", 0.75, 0.25, 0], ["Pt", "2c", 0.25, 0.25, 0.6331], ["Ge", "2b", 0.75, 0.25, 0.5], ["Si", "2c", 0.25, 0.25, 0.8758]], "relaxed_in": "r²SCAN", "starting_structure": "a calculated one from the Open Quantum Materials Database"}, "ground_state": {"method": "r²SCAN", "program": "our DFT code", "energy_above_hull_meV_per_atom": 0, "magnetic_order": "antiferromagnetic"}, "run_times": {"this_property": ["Our DFT code, r²SCAN single point with Bader charges (20 atoms, 256 k-points, spin-polarised): 5.4 min on 16 vCPUs (Intel Xeon)."]}}